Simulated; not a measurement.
{"material": "amorphous Ba₀.₈Nb₀.₂O₁.₃ on Si", "family": "amorphous insulators on silicon, germanium and other cubic channels", "design": {"channel": "Si", "host": "Ba", "guest": "Nb", "share": 0.2, "nitrogen": 0}, "what": "one cell of amorphous Ba₀.₈Nb₀.₂O₁.₃", "formula": "Ba32Nb8O52", "method": "Quenched from the melt with the learned potential PET-MAD, which also gave the vibrations, and relaxed with its cell in r²SCAN (our DFT code). The gap with vibrations is from one snapshot, so its difference from the gap at rest is noisy. A gap is at Γ. It passes over one filled level for every 20 anions, and up to as many empty ones that are spread over fewer than ten atoms. Our DFT code is version 0.2.0, and VASP is version 6.6.1, in our patched build r10. PET-MAD gives forces in two ways, as the gradient of its energy and by a quicker direct prediction, which needn't agree with it. This cell was quenched with the gradient, and the glasses in the method's own check against measurements with the direct forces. The optical permittivity is from r²SCAN in VASP.", "check_against_measurements": {"summary": "This method failed its check, against internal photoemission from one group on 12 channels and photoemission from seven groups on silicon. Between channels, a change in the insulator's conduction edge over the channel's valence edge was 0.68 eV off (root mean square), where 0.5 was allowed and predicting no change gives 0.70. A change of insulator was 0.69 eV off for electrons, against 0.64, and 0.87 for holes, against 0.92. Without silica, both were about twice as far off as predicting no change. Against internal photoemission, the conduction edges of insulators other than silica lay 0.5 eV too low on silicon, on average, and 0.5 eV too high on germanium. Barriers for holes were 0.7 eV too high on average, and Al₂O₃'s and HfO₂'s on silicon 0.9 to 2.3 eV too high. Nine of the alloy channels weren't compared, SiGe among them. The channel's gap, which the barrier for electrons subtracts, is unchecked, as are the density, the permittivity and the bonds.", "properties": {}}, "caveats": ["By our own rule, a cell is partly crystallised if its cations' strongest Bragg peak is over half a perfect crystal's. Glassy ones have 0.15 to 0.4 of it, and some lie between.", "The hybrid's gaps of these glasses can miss those of real films by about 2 eV either way. Silica's is 9.9 eV against a measured 8.9 (Afanas'ev and Stesmans, 2000)."], "quench_ps": 13.8, "partly_crystallised": false, "density_g_cm3": 4.935, "optical_permittivity_zz": 3.424, "gap_ev": {"r2scan": 3.039, "hse06": 3.946, "dielectric_dependent_pbe0": 5.015, "dielectric_dependent_pbe0_with_vibrations": 4.835}, "cations": {"Ba": {"anions_around": 5.594, "median_bond_angstrom": 2.721}, "Nb": {"anions_around": 4.125, "median_bond_angstrom": 1.857}}, "largest_force_left_ev_angstrom": 0.019, "structure_from_learned_potential": {"lattice_angstrom": [[12.778, 0.0, 0.0], [0.0, 12.778, 0.0], [0.0, 0.0, 12.778]], "sites_fractional": [["Nb", 0.4333, 0.736, 0.8073], ["Ba", 0.1647, 0.7348, 0.888], ["Nb", 0.116, 0.524, 0.1317], ["O", 0.7322, 0.5535, 0.1817], ["Ba", 0.0804, 0.2616, 0.0534], ["Nb", 0.5727, 0.2656, 0.9191], ["O", 0.2693, 0.99, 0.2996], ["O", 0.7737, 0.0523, 0.47], ["Ba", 0.2926, 0.5846, 0.3381], ["Nb", 0.6389, 0.6034, 0.0808], ["Ba", 0.6605, 0.4946, 0.7591], ["Ba", 0.629, 0.9494, 0.0255], ["O", 0.8713, 0.2253, 0.1509], ["O", 0.3118, 0.1644, 0.542], ["Ba", 0.0728, 0.4529, 0.824], ["Ba", 0.3581, 0.8417, 0.4337], ["O", 0.7813, 0.957, 0.9081], ["Ba", 0.8964, 0.2279, 0.816], ["O", 0.0244, 0.1166, 0.9426], ["O", 0.7012, 0.2998, 0.8618], ["O", 0.6361, 0.7488, 0.0774], ["O", 0.8547, 0.4102, 0.6806], ["Ba", 0.4506, 0.3001, 0.639], ["Nb", 0.8907, 0.5265, 0.6029], ["O", 0.681, 0.5454, 0.9562], ["Ba", 0.8994, 0.6133, 0.2948], ["Ba", 0.4053, 0.7751, 0.0789], ["O", 0.91, 0.0938, 0.6513], ["O", 0.9503, 0.9093, 0.5073], ["Nb", 0.3066, 0.039, 0.6152], ["O", 0.5889, 0.1602, 0.6277], ["Ba", 0.1439, 0.812, 0.1813], ["Ba", 0.3746, 0.4547, 0.0182], ["O", 0.24, 0.8652, 0.003], ["Ba", 0.1427, 0.3077, 0.5677], ["O", 0.3387, 0.7546, 0.2545], ["O", 0.3123, 0.7457, 0.7308], ["Ba", 0.8107, 0.3922, 0.05], ["O", 0.1092, 0.6171, 0.2539], ["O", 0.602, 0.4143, 0.5866], ["O", 0.2007, 0.9573, 0.5568], ["O", 0.0965, 0.2306, 0.3823], ["Ba", 0.8057, 0.9025, 0.3207], ["Ba", 0.668, 0.1948, 0.2149], ["O", 0.7246, 0.2994, 0.3711], ["O", 0.4334, 0.9715, 0.6007], ["O", 0.2386, 0.4518, 0.1948], ["O", 0.5715, 0.8803, 0.4208], ["O", 0.4366, 0.9802, 0.1224], ["Ba", 0.2827, 0.2949, 0.3377], ["O", 0.5341, 0.6719, 0.7226], ["Ba", 0.0992, 0.768, 0.5936], ["Ba", 0.6506, 0.747, 0.5499], ["O", 0.4998, 0.6318, 0.4416], ["O", 0.0252, 0.5665, 0.6388], ["O", 0.5372, 0.1229, 0.9098], ["O", 0.9927, 0.4504, 0.1642], ["O", 0.7507, 0.7077, 0.3764], ["O", 0.4748, 0.352, 0.8526], ["Ba", 0.3306, 0.0282, 0.9441], ["Ba", 0.3796, 0.5782, 0.5868], ["O", 0.2762, 0.065, 0.7543], ["O", 0.2499, 0.6944, 0.4988], ["Ba", 0.9033, 0.0328, 0.0774], ["Ba", 0.744, 0.2629, 0.5626], ["Ba", 0.843, 0.8033, 0.8201], ["Ba", 0.5983, 0.0097, 0.748], ["O", 0.28, 0.1493, 0.1254], ["Ba", 0.5699, 0.7409, 0.2925], ["O", 0.5034, 0.5723, 0.1237], ["O", 0.4743, 0.865, 0.8652], ["O", 0.878, 0.4909, 0.46], ["Ba", 0.0725, 0.0324, 0.7796], ["O", 0.7218, 0.0096, 0.183], ["O", 0.4451, 0.1499, 0.2933], ["Ba", 0.5575, 0.0652, 0.4529], ["O", 0.0297, 0.834, 0.7819], ["O", 0.0911, 0.6479, 0.0511], ["O", 0.5806, 0.3055, 0.057], ["Nb", 0.359, 0.0643, 0.212], ["O", 0.9898, 0.93, 0.2397], ["Ba", 0.0867, 0.032, 0.3847], ["O", 0.1743, 0.456, 0.0007], ["O", 0.3923, 0.6459, 0.9146], ["Ba", 0.9267, 0.313, 0.3166], ["O", 0.3123, 0.405, 0.5017], ["O", 0.7588, 0.903, 0.6541], ["Nb", 0.8493, 0.9876, 0.575], ["O", 0.7956, 0.626, 0.6511], ["O", 0.079, 0.2812, 0.7412], ["Ba", 0.6465, 0.485, 0.4079], ["O", 0.9541, 0.3656, 0.9355]]}, "structure_after_r2scan": {"lattice_angstrom": [[11.947, 0.214, 0.282], [0.214, 13.084, 0.325], [0.282, 0.325, 12.868]], "sites_fractional": [["Nb", 0.4076, 0.7393, 0.7947], ["Ba", 0.1477, 0.7026, 0.9405], ["Nb", 0.116, 0.5071, 0.1477], ["O", 0.7256, 0.5619, 0.1956], ["Ba", 0.1009, 0.2652, 0.0502], ["Nb", 0.5673, 0.2558, 0.906], ["O", 0.2768, 0.9906, 0.3069], ["O", 0.7629, 0.0589, 0.5275], ["Ba", 0.3099, 0.588, 0.3139], ["Nb", 0.6473, 0.6045, 0.08], ["Ba", 0.6312, 0.4907, 0.7615], ["Ba", 0.6574, 0.9581, 0.0277], ["O", 0.8834, 0.2348, 0.1344], ["O", 0.316, 0.1387, 0.5141], ["Ba", 0.082, 0.4882, 0.7988], ["Ba", 0.3568, 0.8335, 0.439], ["O", 0.85, 0.9152, 0.9472], ["Ba", 0.0671, 0.2132, 0.7609], ["O", 0.0942, 0.1093, 0.939], ["O", 0.6978, 0.2908, 0.8352], ["O", 0.6461, 0.7467, 0.0619], ["O", 0.8493, 0.4118, 0.6747], ["Ba", 0.3941, 0.2993, 0.6418], ["Nb", 0.8639, 0.5283, 0.5921], ["O", 0.7058, 0.5524, 0.956], ["Ba", 0.8992, 0.6234, 0.2922], ["Ba", 0.4082, 0.7796, 0.0635], ["O", 0.931, 0.064, 0.6957], ["O", 0.9457, 0.9074, 0.5292], ["Nb", 0.2987, 0.0321, 0.6131], ["O", 0.55, 0.1638, 0.639], ["Ba", 0.1521, 0.8434, 0.2066], ["Ba", 0.3804, 0.4594, 0.0065], ["O", 0.2052, 0.8679, 0.0124], ["Ba", 0.1302, 0.4275, 0.4969], ["O", 0.3519, 0.7671, 0.2515], ["O", 0.2748, 0.7407, 0.7279], ["Ba", 0.8282, 0.3699, 0.9921], ["O", 0.09, 0.5015, 0.3003], ["O", 0.5718, 0.4205, 0.5998], ["O", 0.1919, 0.9479, 0.5672], ["O", 0.0866, 0.2556, 0.389], ["Ba", 0.8067, 0.9383, 0.351], ["Ba", 0.6692, 0.2062, 0.2069], ["O", 0.7023, 0.2826, 0.3826], ["O", 0.431, 0.9539, 0.608], ["O", 0.2538, 0.4252, 0.1705], ["O", 0.5705, 0.8999, 0.4092], ["O", 0.4412, 0.9708, 0.1143], ["Ba", 0.2895, 0.2865, 0.3243], ["O", 0.5175, 0.6771, 0.7104], ["Ba", 0.0911, 0.7568, 0.609], ["Ba", 0.6502, 0.7616, 0.5457], ["O", 0.5069, 0.6535, 0.4399], ["O", 0.0101, 0.5672, 0.6026], ["O", 0.5418, 0.1145, 0.9141], ["O", 0.9831, 0.4425, 0.1277], ["O", 0.7768, 0.7498, 0.3722], ["O", 0.4561, 0.3425, 0.8487], ["Ba", 0.2967, 0.0343, 0.9432], ["Ba", 0.3816, 0.573, 0.58], ["O", 0.2644, 0.0855, 0.7422], ["O", 0.2342, 0.6707, 0.4806], ["Ba", 0.9336, 0.0468, 0.0975], ["Ba", 0.7241, 0.2618, 0.5922], ["Ba", 0.8031, 0.7527, 0.8488], ["Ba", 0.5694, 0.0085, 0.7464], ["O", 0.2757, 0.1421, 0.1278], ["Ba", 0.5876, 0.7636, 0.2839], ["O", 0.4982, 0.5787, 0.1137], ["O", 0.4479, 0.8603, 0.8524], ["O", 0.8371, 0.4972, 0.4547], ["Ba", 0.026, 0.9454, 0.8515], ["O", 0.7341, 0.0232, 0.1792], ["O", 0.4589, 0.1454, 0.2727], ["Ba", 0.5454, 0.0827, 0.4569], ["O", 0.0031, 0.7457, 0.8072], ["O", 0.1026, 0.6533, 0.145], ["O", 0.5842, 0.3047, 0.0365], ["Nb", 0.3684, 0.0577, 0.2069], ["O", 0.0028, 0.9712, 0.2674], ["Ba", 0.0912, 0.06, 0.4121], ["O", 0.1683, 0.5089, 0.9957], ["O", 0.3796, 0.6504, 0.9092], ["Ba", 0.9165, 0.335, 0.3059], ["O", 0.3495, 0.4221, 0.4465], ["O", 0.7551, 0.8923, 0.6947], ["Nb", 0.8512, 0.9803, 0.6163], ["O", 0.7687, 0.623, 0.6568], ["O", 0.1835, 0.372, 0.6838], ["Ba", 0.6031, 0.4599, 0.4084], ["O", 0.0072, 0.3398, 0.8916]]}, "run_times": ["r²SCAN and HSE06 on the channel's crystal in our DFT code (8 atoms): 26 s on 16 vCPUs (Intel Xeon).", "melt and quench of the insulator on the channel with PET-MAD, 10 runs (196 atoms): 357 to 986 s each on 16 vCPUs (AMD EPYC, Intel Xeon).", "r²SCAN relaxation of the stack in our DFT code, 10 runs (196 atoms): 131 to 305 s each on 16 vCPUs (Intel Xeon).", "melt, quench and vibrations of the glass with PET-MAD, on its energy's gradient, 6 runs (92 atoms): 3,452 to 3,531 s each on 4 vCPUs (AMD EPYC).", "r²SCAN relaxation of the glass in our DFT code, 6 runs (92 atoms): 336 to 816 s each on 16 vCPUs (AMD EPYC).", "levels of the glass in our DFT code, once with HSE06 and twice with dielectric-dependent PBE0, 6 runs (92 atoms): 296 to 708 s each on 16 vCPUs (AMD EPYC, Intel Xeon)."]}